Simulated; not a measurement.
{"formula": "WSi2", "space_group": "I4/mmm", "property": "dilute substitutional solute", "of": {"solute": "Zn"}, "method": {"name": "r²SCAN supercell, relaxed in a fixed cell and corrected for its strain", "program": "dft", "known_error": "In pure non-magnetic metals, plain r²SCAN missed 22 measured heats of solution by 0.13 eV on average and up to 0.5, 32 changes of volume by 0.6 Å³ and up to 3.8, with transition metals' the worst, and 18 bindings with a vacancy by 0.07 eV and up to 0.2, and all three heats at saturation were 0.3 to 0.7 eV too high; no compound was checked."}, "notes": ["One atom of Zn took the place of one of Si or W in a supercell of 60 atoms that repeats every 10.2 Å, and the atoms were relaxed in the fixed cell. Each of two unlike sites was calculated.", "No site between the atoms was calculated. Each relaxation kept its starting symmetry, so a lower form with less would have been missed. Zero-point motion and the entropy of vibrations are left out.", "The values leave out spin–orbit coupling."], "caution": "Some of these results are doubtful; see the notes after them.", "values": {"replaces": "Si", "heat_of_solution_from_its_element_eV": 0.45, "chemical_potential_of_the_replaced_atom_for_that_heat_from_its_element_eV": -0.46, "heat_of_solution_at_saturation_eV": 0.45, "change_of_volume_Å3_per_solute_atom": 1.9, "strongest_binding_with_a_neighbouring_vacancy_that_is_not_rare_at_that_chemical_potential_eV": null}, "structure": {"cell": {"a": 3.212, "c": 7.803}, "sites": [["W", "2a", 0, 0, 0], ["Si", "4e", 0, 0, 0.3349]], "relaxed_in": "r²SCAN", "starting_structure": "a measured one from the Crystallography Open Database"}, "ground_state": {"method": "r²SCAN", "program": "dft", "energy_above_hull_meV_per_atom": 0, "magnetic_order": "none"}, "notes_on_the_results": {"notes": ["With a vacancy of Si at 2.63 Å, a check fails. The electrons or holes that it frees crowd the bands of so small a supercell, which can make its energy far too high. So any figure below for the binding energy is only as calculated, and doesn't count as a value.", "Its heat of solution on Si is 0.45 eV, counted from hcp Zn (space group P6_3/mmc). That is for the growth of the host that favours the solute most, with a chemical potential, counted from the element at 0 K, of −0.46 eV for Si, in equilibrium with solid W₃Si₄ from Alexandria. It would be 3.03 eV on W, in the growth that favours each. So those differences aren't site preferences. In a growth in which the host is poorest in Si, the Zn prefers the site of Si to that of W by 3.50 eV. In a growth in which the host is poorest in W, the Zn prefers the site of Si to that of W by 2.13 eV. None of the compounds of Zn that were calculated would form first in that growth, so the heat at saturation is the same. The higher that is, the less dissolves.", "Relaxing moves the nearest atoms: 5 Si by 0.04 Å inwards on average; 5 W by 0.06 Å outwards on average. By the cell's stress and the host's bulk modulus, each atom of Zn would swell the crystal by 1.9 Å³, or 14% of a mean atom's volume. No moment was put on the solute.", "Its binding energy with a vacancy of Si at 2.63 Å is −0.50 eV, so they repel. There the Zn, which is on Si, moves 0.16 Å towards the empty site. With other neighbours it is −0.02 eV for W at 2.61 Å, −0.25 eV for W at 2.61 Å and −0.72 eV for Si at 2.58 Å. Each is counted from the solute and the vacancy in cells of their own, with every cell corrected for its strain. A lone vacancy takes 1.91 eV on Si and 3.13 eV on W, in the growth for which the heat of solution is given. A kind that takes over 0.3 eV more than the cheapest is rare, and its binding doesn't count.", "With a vacancy of W at 2.61 Å, a check fails. The electrons or holes that it frees crowd the bands of so small a supercell, which can make its energy far too high. That bears on no value, but does on any figure above for that site or pair.", "The remaining notes are on the crystal's structure and ground state.", "Learned potentials relaxed some other structures of this formula and put them higher, and DFT didn't calculate them, so one may still be lower."]}, "run_times": {"this_property": ["Choice of a supercell: 3 s on 16 vCPUs (AMD EPYC).", "r²SCAN single point (3 atoms, 4,000 k-points): 46 s on 4 vCPUs (Intel Xeon 6975P-C).", "r²SCAN single point, 18 runs: from 13 s (3 atoms, 4,000 k-points) to 4.1 min (59 atoms, 200 k-points) on 16 vCPUs (AMD EPYC), summing to 23 min.", "r²SCAN relaxation in a fixed cell, 16 runs (3×3×3 k-mesh): from 20 s (59 atoms, 6 steps) to 1.7 min (59 atoms, 7 steps) on 16 vCPUs (AMD EPYC), summing to 10 min.", "Together these used 8.8 vCPU-hours.", "Its runs, timed or not, include those on the perfect crystal, but not any shared ones behind its elements' energies and its competing phases."]}}